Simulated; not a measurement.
{"material": "amorphous Zr₇₂Ni₂₂Mo₆", "nominal_atomic_percent": {"Mo": 6.0, "Ni": 22.0, "Zr": 72.0}, "how_its_cells_were_made": "The learned potential PET-MAD-S 1.6 cooled 6 melts of about 100 atoms (starting temperature 1800 to 2000 K) at 14 to 16 K/ps, with its pressure corrected to DFT's, to 45% of their starting temperature, and then to 300 K in a few ps. VASP, in r²SCAN at one k-point, without spin, then relaxed each glass's atoms and volume at 0 K. So fast a quench leaves more disorder than a real glass has, and the composition may really crystallise or unmix.", "cell": "Number 2 of 6. One cell's values scatter about the glass's.", "atoms_in_the_cell": {"Mo": 6, "Ni": 22, "Zr": 72}, "structure": {"method": "A learned potential's quench, relaxed in r²SCAN by VASP.", "cubic_cell_side_angstrom": 12.582, "positions_angstrom": {"Mo": [[11.59, 5.17, 0.34], [8.45, 9.15, 11.84], [4.59, 3.3, 12.0], [3.51, 5.16, 7.13], [9.34, 5.65, 8.93], [5.22, 7.86, 2.64]], "Ni": [[7.04, 6.16, 0.71], [9.11, 1.2, 5.92], [3.8, 9.44, 9.83], [1.76, 0.84, 8.38], [12.29, 3.38, 2.24], [3.37, 11.77, 5.0], [12.18, 4.01, 6.02], [7.38, 10.98, 3.52], [0.93, 7.4, 2.66], [3.17, 8.31, 7.39], [7.99, 0.89, 12.44], [3.07, 7.51, 11.39], [3.16, 1.34, 3.71], [2.25, 11.68, 9.96], [5.22, 11.95, 6.77], [9.67, 9.85, 3.87], [7.04, 12.04, 8.6], [9.57, 7.16, 3.81], [7.78, 3.37, 8.82], [11.2, 12.24, 1.02], [6.95, 8.1, 7.0], [7.39, 0.71, 2.21]], "Zr": [[4.61, 12.52, 9.22], [4.69, 3.18, 2.57], [9.91, 1.94, 1.43], [7.15, 3.45, 0.72], [3.78, 11.01, 11.99], [5.3, 0.77, 0.65], [1.6, 6.5, 5.85], [7.8, 2.73, 3.88], [4.48, 5.84, 0.56], [0.01, 10.24, 2.22], [5.69, 8.32, 11.88], [11.84, 4.97, 10.06], [11.04, 7.68, 1.65], [9.45, 4.95, 2.21], [6.74, 1.75, 7.09], [8.02, 8.17, 1.77], [9.09, 5.25, 5.36], [4.61, 6.82, 9.29], [12.04, 1.84, 9.55], [5.04, 3.7, 5.34], [9.36, 6.34, 11.86], [7.73, 7.61, 9.5], [6.61, 5.67, 3.4], [2.84, 11.67, 2.45], [9.16, 10.31, 9.16], [5.69, 9.74, 8.26], [1.76, 3.27, 4.48], [5.72, 10.37, 1.68], [3.35, 6.04, 3.49], [1.59, 6.81, 8.9], [7.55, 8.52, 4.55], [9.52, 8.17, 6.84], [11.62, 6.17, 7.14], [0.77, 11.56, 4.98], [2.39, 4.67, 10.93], [6.65, 1.82, 10.49], [2.46, 2.02, 1.06], [12.43, 2.56, 12.27], [10.66, 11.12, 6.37], [0.79, 12.17, 12.26], [4.85, 7.12, 5.86], [9.35, 0.68, 8.48], [11.12, 9.84, 11.89], [12.08, 5.44, 3.79], [9.65, 12.47, 3.77], [9.49, 3.19, 10.93], [1.34, 9.4, 10.47], [11.08, 7.95, 9.62], [5.04, 10.03, 4.98], [0.16, 0.94, 2.68], [10.81, 2.64, 4.4], [4.57, 3.41, 8.77], [3.35, 1.31, 6.48], [6.79, 5.33, 7.48], [5.69, 0.46, 4.22], [6.89, 11.28, 11.19], [1.42, 3.66, 7.89], [7.76, 11.27, 6.17], [1.61, 4.94, 1.46], [11.73, 8.46, 4.62], [2.26, 9.04, 4.42], [12.18, 11.49, 9.1], [0.17, 9.07, 7.23], [2.57, 1.66, 10.66], [10.19, 0.1, 11.3], [2.9, 8.6, 1.26], [8.9, 11.15, 1.26], [2.67, 10.79, 7.43], [10.03, 3.35, 7.54], [12.42, 1.26, 6.6], [6.6, 5.01, 10.7], [0.58, 7.16, 12.17]]}}, "density": {"method": "The volume that VASP's r²SCAN gave after the learned potential's quench.", "known_error": "Against 31 measured amorphous metals it was 3% high on average, and its root-mean-square error in a change was 9%.", "g_per_cm3": 7.03}, "resistivity": {"method": "Calculated by the Kubo–Greenwood formula, in r²SCAN without spin, by our plane-wave PAW DFT code, at 500 eV on a shifted 3×3×3 mesh. The formula's delta function is broadened to a half-width of 0.1 eV at 1/e of its height. The conductivity is averaged over the axes. The structure is VASP's relaxed one, with no thermal motion, so the temperature enters only by the Fermi function. Spin–orbit coupling, localisation beyond the cell, and a real sample's impurities, voids and surfaces are left out.", "known_error": "It narrowly missed our bar on 93 measured amorphous metals with under 40% of Mn, Fe and Co. It was about 10% low on average, and the root-mean-square error of the logarithm was 26% (32% among films), against 53% for one constant. By a split made afterwards, the 71 that are based on transition metals give 21% against 28%, with 83% of clearly different pairs in the right order, where our bar is 85%. All ten that measure over 300 µΩ cm came out at 0.4 to 0.7 of that. Only one of the 93 held nitrogen, and none was a boride or phosphide of an early transition metal.", "at_300_k_microohm_cm": 146.0, "at_other_broadenings_microohm_cm": {"0.05 eV": 147.0, "0.2 eV": 146.0, "0.4 eV": 145.0}, "notes_on_the_results": {"cautions": ["Among the checked alloys that were calculated at 100 to 200 µΩ cm, one constant did as well as this method (22%), so a small difference from another such alloy may not be real."]}}, "density_of_states": {"method": "Our sums over the same levels, in r²SCAN without spin, by our plane-wave PAW DFT code, each broadened by exp(−x²/s²) with s = 0.15 eV, and counting both spins.", "known_error": "It wasn't checked against measurements. A measured Sommerfeld coefficient is larger than the bare one, by the electrons' coupling to vibrations and spins.", "at_the_fermi_level_per_ev_and_atom": 1.1}, "run_times": ["r²SCAN ground state and Kubo–Greenwood sums in our DFT code (100 atoms): 396 s on 16 vCPUs (AMD EPYC)."]}